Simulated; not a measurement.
{"material": "amorphous SiO₂/largely crystalline HfO₂ with an oxide layer of 50% Ta and 50% W, at 3.6×10¹⁴ cations/cm²", "family": "thinner and thicker dipole layers between amorphous silica and largely crystalline hafnia", "design": {"dopant": "W", "codopant": "Ta", "share": 50, "cations": 4}, "added_cations_1e14_per_cm2": {"Ta": 1.81, "W": 1.81}, "method": "Learned potentials made this structure. NEP89 quenched the two films, and PET-MAD relaxed them, and then, with every mass set to 25 u, melted the middle of the stack at 5000 K, held it at 3200 K for 4.5 ps, cooled it to 1400 K in 9 ps and then to 100 K, and relaxed it. r²SCAN at 500 eV (PAW, Γ point, dipole correction) then relaxed it for up to 12 steps, towards 0.12 eV/Å. Atoms tagged 0 stayed where the potentials put them, and those tagged 2 moved as one body. The undoped stacks' and crystalline oxides' values were calculated beforehand in the DFT code, with the same PAW files. A threshold shift is the vacuum step of a blank, which is the same stack with a layer of HfO₂, less this stack's. The blank's layer has as many cations as this one. What HSE06 adds to the blank is taken from a blank with eight. No cell was tested for whether bonds still join the silica to the hafnia.", "check_against_measurements": "At this dose the method failed its check. With La, Al and Y, mean shifts from the blank were 0.165 V off, where predicting no shift gives 0.166, though the three came out in the measured order. From the stack with no layer, which wasn't the check's zero, they were 0.05 V off. The measured values were interpolated or scaled from other doses, and the other elements and quantities are unchecked at this one. Measured with Ta alone, in other stacks: about +0.1 V from a cap of unknown dose (Sato et al., VLSI Symposium 2008). No measured shift was compared for W.", "limits": "There is no silicon channel, gate metal or fixed charge, and the layer was put at the interface by hand. The potentials have no explicit long-range electrostatics. PET-MAD's energies favour large dipoles more than r²SCAN's do, so it probably exaggerates differences between layers. The slab's free faces can set its gap. The melt's height is fixed by an assumed volume for each oxide, which the added thickness mostly repeats.", "note": "This is one small glass. Its step scatters from glass to glass by 0.6 to 1.2 V, depending on the layer, so only the mean of many is a prediction. A state's shares are as the DFT code divides it among the atoms, and another division would give other shares.", "zero_of_the_shifts": "The blank only adds HfO₂ to HfO₂, which should shift nothing, yet its vacuum step lies 0.21 ± 0.05 V from that of the stack with no layer, for an unknown cause. So the zero of these shifts is unsure by about that much, and those from the blank were mostly more negative than the measured ones. This layer's mean shift is negative from the blank and positive from the stack with no layer, so the calculation doesn't show which way it moves a threshold.", "threshold_shift_of_all_cells_V": {"mean": -0.165, "standard_error": 0.078, "cells": 126, "mean_from_the_stack_with_no_layer": 0.047}, "r2SCAN": {"vacuum_step_hafnia_less_silica_eV": -3.042, "slab_gap_eV": 0.824, "highest_filled_state_shares": {"Si": 0.06, "O": 0.94, "Hf": 0.0, "Ta": 0.0, "W": 0.0}, "lowest_empty_state_shares": {"Si": 0.01, "O": 0.4, "Hf": 0.06, "Ta": 0.0, "W": 0.53}, "threshold_shift_V": 1.386, "largest_force_left_eV_per_angstrom": 0.222, "dopants": {"Ta": {"effective_coordination_number": 4.42, "oxygen_bond_angstrom": 1.907, "share_of_its_oxygens_on_Si": 0.11, "share_of_its_oxygens_on_Hf": 0.78}, "W": {"effective_coordination_number": 3.96, "oxygen_bond_angstrom": 1.795, "share_of_its_oxygens_on_Si": 0.38, "share_of_its_oxygens_on_Hf": 0.25}}, "Si_O_Si_bridges": 45, "oxygens_on_one_Si": 6, "O_O_bonds": 0}, "structure_from_the_learned_potentials": {"cell_angstrom": [10.5, 10.5, 28.0], "elements": "Si O O Si O O Si O O O O O O O O O O O Si Si O Si O O O O Si Si O O Si O O Si Si O Si O Si Si O O O O Si Si O O O O O O O Si Si O O O Si Si Si O O Si O O O Si O O O Si O O O O Hf O O O O Hf O O O O Hf O O O O O O Hf O Hf O O Hf O O O O Hf Hf Hf Hf Hf O Hf Hf Hf Hf O Hf Hf Hf O Hf O O O O Hf O Hf O O O O O O O O O O Hf O O Hf O Hf O O O O O O Ta O O W O Ta O O W O O", "tags": "001001101000110110010000100110111011001001111000011011011100100101110101111211211112112222121222212212221121211121221122111221112212122211222112111111111111111", "positions_angstrom": [[9.808, 4.388, 5.862], [6.827, 3.411, 7.656], [9.516, 6.569, 11.866], [0.954, 9.727, 6.31], [6.502, 7.398, 5.314], [6.32, 4.642, 9.962], [2.934, 4.451, 9.018], [2.878, 5.903, 8.218], [8.686, 7.538, 9.615], [0.759, 0.532, 5.324], [5.803, 4.938, 5.866], [9.678, 7.114, 7.318], [5.189, 5.166, 12.244], [4.912, 0.473, 11.22], [9.866, 4.404, 7.477], [3.05, 8.346, 9.06], [10.056, 1.508, 11.869], [4.779, 7.23, 7.151], [6.358, 0.833, 6.298], [9.062, 1.638, 10.548], [8.28, 4.0, 5.468], [10.03, 7.358, 5.755], [0.396, 3.266, 5.37], [7.738, 0.859, 7.197], [5.958, 2.097, 9.624], [0.888, 8.255, 5.629], [6.811, 3.658, 6.06], [10.024, 6.952, 10.369], [2.799, 7.188, 11.538], [4.859, 0.7, 7.014], [10.423, 4.12, 8.96], [4.898, 6.708, 9.748], [5.864, 2.7, 12.278], [3.263, 0.778, 7.448], [5.832, 3.522, 8.912], [3.186, 4.438, 10.665], [3.914, 7.117, 8.494], [10.159, 9.804, 7.332], [6.089, 1.593, 11.14], [6.037, 6.415, 6.509], [4.265, 3.652, 8.475], [1.214, 3.88, 12.299], [7.668, 1.266, 11.28], [1.502, 3.69, 8.84], [5.716, 5.884, 10.852], [0.844, 1.93, 6.175], [7.196, 6.24, 7.668], [6.655, 10.052, 5.317], [10.175, 5.834, 5.188], [2.716, 1.944, 11.333], [10.435, 5.528, 9.731], [2.39, 1.992, 6.738], [0.662, 8.072, 10.282], [3.369, 0.615, 10.64], [7.415, 8.677, 5.711], [2.83, 0.434, 15.718], [9.497, 3.059, 9.853], [3.281, 0.887, 9.05], [9.21, 0.554, 7.844], [8.287, 7.394, 8.086], [2.818, 3.46, 11.895], [6.299, 2.237, 5.453], [8.869, 8.301, 5.067], [2.285, 8.296, 10.558], [10.222, 1.77, 7.374], [7.696, 4.666, 12.707], [4.919, 1.184, 14.351], [6.17, 4.101, 13.012], [7.6, 8.695, 7.353], [9.214, 0.482, 9.446], [2.43, 9.941, 6.978], [8.051, 6.246, 12.442], [5.936, 2.804, 18.241], [9.417, 8.901, 15.613], [6.323, 5.663, 19.202], [6.256, 9.111, 22.922], [6.122, 4.13, 16.569], [2.666, 0.328, 19.211], [2.757, 9.114, 22.924], [9.698, 0.377, 19.262], [1.116, 5.638, 17.324], [9.802, 9.537, 17.62], [4.377, 5.538, 17.088], [4.502, 6.708, 20.919], [3.416, 3.279, 13.409], [1.035, 8.427, 17.278], [4.5, 2.711, 22.496], [9.754, 6.672, 22.881], [1.004, 9.433, 21.111], [2.754, 3.859, 22.933], [8.056, 6.963, 13.902], [6.252, 1.418, 22.867], [8.011, 3.561, 17.099], [2.754, 0.048, 21.39], [0.996, 1.463, 20.911], [6.256, 0.049, 21.394], [4.5, 1.458, 20.91], [7.977, 8.406, 17.565], [9.755, 0.053, 21.397], [9.756, 9.116, 22.928], [9.818, 8.078, 19.112], [4.505, 9.431, 21.105], [8.004, 1.462, 20.914], [4.506, 7.965, 22.5], [0.915, 1.741, 18.775], [7.913, 1.866, 18.698], [1.002, 2.711, 22.501], [2.655, 4.334, 17.55], [6.249, 3.859, 22.923], [1.07, 7.058, 18.806], [8.024, 6.841, 18.854], [9.854, 4.4, 17.502], [8.007, 7.965, 22.501], [6.317, 0.456, 19.3], [6.252, 5.299, 21.4], [2.753, 5.3, 21.406], [4.46, 6.913, 18.844], [4.575, 0.181, 17.456], [1.005, 7.967, 22.506], [9.752, 1.42, 22.871], [6.633, 6.06, 16.18], [5.99, 8.211, 18.88], [6.392, 8.566, 15.646], [9.754, 5.302, 21.407], [8.007, 6.711, 20.918], [2.619, 9.696, 17.472], [0.981, 3.164, 17.161], [7.962, 0.462, 17.29], [8.005, 4.185, 21.113], [8.008, 9.434, 21.108], [2.808, 5.518, 19.252], [2.754, 6.672, 22.877], [2.801, 8.118, 19.084], [2.75, 1.417, 22.861], [1.003, 4.186, 21.119], [6.257, 6.669, 22.871], [6.332, 9.696, 17.568], [0.855, 0.396, 17.338], [4.5, 4.182, 21.108], [8.002, 2.713, 22.5], [9.752, 3.862, 22.933], [4.472, 1.586, 18.866], [2.838, 2.832, 18.872], [1.0, 6.714, 20.923], [4.19, 6.831, 14.242], [6.037, 3.905, 14.624], [2.466, 9.862, 11.058], [9.687, 2.883, 18.922], [8.185, 7.555, 15.662], [6.911, 6.82, 11.446], [3.896, 3.047, 16.25], [3.461, 1.881, 14.846], [4.008, 8.157, 16.943], [5.007, 7.111, 15.722], [9.738, 3.265, 14.322], [1.539, 1.685, 14.044], [0.297, 2.571, 13.169], [8.995, 6.234, 16.862], [9.658, 5.498, 19.231]]}, "structure_after_r2SCAN": {"cell_angstrom": [10.5, 10.5, 28.0], "elements": "Si O O Si O O Si O O O O O O O O O O O Si Si O Si O O O O Si Si O O Si O O Si Si O Si O Si Si O O O O Si Si O O O O O O O Si Si O O O Si Si Si O O Si O O O Si O O O Si O O O O Hf O O O O Hf O O O O Hf O O O O O O Hf O Hf O O Hf O O O O Hf Hf Hf Hf Hf O Hf Hf Hf Hf O Hf Hf Hf O Hf O O O O Hf O Hf O O O O O O O O O O Hf O O Hf O Hf O O O O O O Ta O O W O Ta O O W O O", "tags": "001001101000110110010000100110111011001001111000011011011100100101110101111211211112112222121222212212221121211121221122111221112212122211222112111111111111111", "positions_angstrom": [[9.808, 4.388, 5.862], [6.827, 3.411, 7.656], [9.514, 6.668, 11.865], [0.954, 9.727, 6.31], [6.502, 7.398, 5.314], [6.316, 4.709, 9.97], [2.927, 4.452, 8.987], [2.878, 5.903, 8.218], [8.695, 7.544, 9.607], [0.759, 0.532, 5.324], [5.803, 4.938, 5.866], [9.678, 7.114, 7.318], [5.14, 5.345, 12.209], [4.86, 0.694, 11.359], [9.866, 4.404, 7.477], [3.046, 8.356, 9.02], [10.119, 1.433, 11.818], [4.779, 7.23, 7.151], [6.358, 0.833, 6.298], [9.061, 1.632, 10.553], [8.28, 4.0, 5.468], [10.03, 7.358, 5.755], [0.396, 3.266, 5.37], [7.738, 0.859, 7.197], [5.98, 2.188, 9.698], [0.888, 8.255, 5.629], [6.811, 3.658, 6.06], [10.054, 6.997, 10.353], [2.79, 7.092, 11.419], [4.859, 0.7, 7.014], [10.414, 4.14, 8.966], [4.95, 6.784, 9.685], [5.987, 2.892, 12.37], [3.263, 0.778, 7.448], [5.837, 3.573, 8.917], [3.216, 4.412, 10.621], [3.914, 7.117, 8.494], [10.159, 9.804, 7.332], [6.101, 1.748, 11.23], [6.037, 6.415, 6.509], [4.265, 3.652, 8.475], [1.12, 3.969, 12.176], [7.674, 1.349, 11.341], [1.49, 3.696, 8.844], [5.713, 5.989, 10.813], [0.844, 1.93, 6.175], [7.196, 6.24, 7.668], [6.655, 10.052, 5.317], [10.175, 5.834, 5.188], [2.551, 1.933, 11.327], [10.425, 5.542, 9.752], [2.39, 1.992, 6.738], [0.66, 8.137, 10.24], [3.346, 0.644, 10.66], [7.415, 8.677, 5.711], [2.723, 0.641, 15.393], [9.5, 3.069, 9.877], [3.309, 0.904, 9.063], [9.21, 0.554, 7.844], [8.287, 7.394, 8.086], [2.68, 3.475, 11.788], [6.299, 2.237, 5.453], [8.869, 8.301, 5.067], [2.307, 8.259, 10.54], [10.222, 1.77, 7.374], [7.622, 5.022, 12.908], [5.028, 1.66, 14.704], [6.124, 4.355, 13.029], [7.6, 8.695, 7.353], [9.161, 0.483, 9.446], [2.43, 9.941, 6.978], [8.021, 6.527, 12.421], [5.689, 3.57, 18.096], [9.167, 9.637, 15.374], [6.06, 6.438, 18.972], [5.989, 9.926, 22.71], [5.927, 4.859, 16.454], [2.399, 1.113, 19.016], [2.491, 9.929, 22.711], [9.431, 1.166, 19.018], [0.854, 6.378, 17.141], [9.562, 10.309, 17.354], [4.13, 6.187, 16.842], [4.236, 7.523, 20.707], [3.392, 3.34, 13.276], [0.764, 9.15, 17.058], [4.234, 3.525, 22.283], [9.487, 7.487, 22.668], [0.738, 10.248, 20.898], [2.488, 4.674, 22.721], [8.007, 7.516, 13.739], [5.985, 2.232, 22.654], [7.8, 4.288, 16.957], [2.488, 0.863, 21.178], [0.73, 2.277, 20.698], [5.99, 0.864, 21.181], [4.234, 2.273, 20.698], [7.726, 9.208, 17.326], [9.489, 0.867, 21.184], [9.489, 9.931, 22.716], [9.55, 8.888, 18.884], [4.239, 10.246, 20.892], [7.738, 2.276, 20.702], [4.239, 8.779, 22.288], [0.662, 2.496, 18.566], [7.677, 2.617, 18.492], [0.735, 3.525, 22.288], [2.381, 5.052, 17.355], [5.982, 4.674, 22.711], [0.791, 7.82, 18.592], [7.754, 7.678, 18.64], [9.595, 5.166, 17.379], [7.74, 8.78, 22.289], [6.066, 1.216, 19.076], [5.986, 6.114, 21.187], [2.486, 6.115, 21.194], [4.212, 7.661, 18.607], [4.29, 0.888, 17.316], [0.738, 8.781, 22.293], [9.486, 2.235, 22.659], [6.384, 6.738, 15.858], [5.764, 8.967, 18.652], [6.15, 9.253, 15.391], [9.488, 6.117, 21.194], [7.741, 7.525, 20.706], [2.374, 10.374, 17.284], [0.688, 3.914, 17.004], [7.698, 1.239, 17.055], [7.738, 4.999, 20.901], [7.742, 10.248, 20.896], [2.56, 6.298, 19.03], [2.488, 7.486, 22.664], [2.537, 8.881, 18.883], [2.484, 2.232, 22.649], [0.737, 5.001, 20.906], [5.991, 7.484, 22.659], [6.084, 10.465, 17.311], [0.655, 1.145, 17.114], [4.233, 4.996, 20.896], [7.736, 3.528, 22.288], [9.485, 4.676, 22.72], [4.184, 2.361, 18.644], [2.553, 3.63, 18.748], [0.734, 7.528, 20.71], [3.956, 7.516, 13.995], [5.78, 4.289, 14.627], [2.55, 9.829, 11.068], [9.44, 3.669, 18.796], [7.938, 8.281, 15.423], [6.881, 6.978, 11.381], [3.491, 3.458, 16.227], [3.422, 2.222, 14.823], [3.789, 8.813, 16.773], [4.756, 7.792, 15.477], [9.375, 3.389, 13.95], [1.317, 2.159, 14.245], [0.146, 2.693, 13.058], [8.686, 6.996, 16.728], [9.418, 6.32, 19.06]]}, "run_times": ["melt and quench of 2 cells with the learned potential PET-MAD, 64 runs (159 atoms): 2,509 to 5,052 s each on 4 vCPUs (AMD EPYC, Intel Xeon).", "r²SCAN relaxation, 128 runs (159 atoms): 104 to 680 s each on 16 vCPUs (AMD EPYC, Intel Xeon).", "HSE06 single point, 4 runs (159 atoms): 399 to 726 s each on 16 vCPUs (AMD EPYC)."]}